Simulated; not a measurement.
{"material": "amorphous Zr₆₇Y₂₆Si₇ oxynitride with 36% N", "family": "amorphous high-κ oxides", "design": {"base": "Zr", "second": "Y", "second_percent": 26, "third": "Si", "third_percent": 7, "fourth": null, "fourth_percent": 0, "nitrogen": 36}, "nominal_atomic_percent": {"N": 22.07, "O": 39.24, "Si": 2.71, "Y": 10.06, "Zr": 25.92}, "method": "One cell of this glass, which learned potentials quenched from the melt and DFT then relaxed. One cell's values scatter about the glass's. Springs kept the hot anions from pairing. So fast a quench leaves more disorder than a real glass has, and the composition may really crystallise or unmix. VASP then calculated the cells in r²SCAN+rVV10 at one k-point, without spin. A cell counts as relaxed if no force is over 0.15 eV/Å. A learned potential proposes how the ions follow a strain or a field, and directions in which it slides are pinned. That can leave one cell's modulus a fifth too high. The moduli are Voigt's averages, an upper bound. Neighbours are counted within 1.32 times the cation's usual distance to its three nearest anions, and their means are over the cations. The mean bond length averages each kind of bond's median. The formation energy is from the elements' crystals and molecules, whose runs had their own cutoff and k-meshes, with no correction. The electrons' responses are plain r²SCAN's. The spectrum is of independent electrons on a finer mesh, with the empty bands raised by HSE06's shift. Tauc's line is fitted where α is 30,000 to 200,000 per cm, and no gap is given where it ends well below the cells' lowest transitions. The index is at 633 nm, from ε∞ in a finite field, with that spectrum's dispersion.", "check_against_measurements": {"summary": "Against measurements on dense films and bulk glasses of oxides and oxynitrides, this method's mean error, and its root-mean-square error in a change, were: density 1% low and 5% (45 cases); Young's modulus 18% low and 21% (29 cases); index 1% high and 3% (34 cases); dielectric constant κ 3% low and 37% (76 cases); Tauc gap 13% low and 23% (31 cases, and 1 with no value). Over amorphous materials of all sorts, they were 1% high and 2% for 50 bond lengths, and 1% high and 13% for 53 coordination numbers. No formation energy or thermal conductivity was compared.", "properties": {"density": {"bar": "met", "least_change_taken_as_resolved": "12%"}, "Young's modulus": {"bar": "missed, with an error in a change of 21% (23% among films), against a bar of 11% and 64% for predicting no change", "least_change_taken_as_resolved": "26%"}, "refractive index": {"bar": "missed, with an error in a change of 4.1% among films, against a bar of 3.5% and 19% for predicting no change", "least_change_taken_as_resolved": "7%"}, "dielectric constant κ": {"bar": "missed, with an error in a change of 37% (45% among films), against a bar of 15% and 90% for predicting no change", "least_change_taken_as_resolved": "57%"}, "Tauc gap": {"bar": "missed, with an error in a change of 23%, against a bar of 9% and 39% for predicting no change", "least_change_taken_as_resolved": "26%"}, "mean bond length": {"bar": "missed, with an error in a change of 2.7% among films, against a bar of 2% and 22% for predicting no change", "least_change_taken_as_resolved": "4%"}, "mean coordination number": {"bar": "missed, with an error in a change of 13% (15% among films), against a bar of 10% and 69% for predicting no change", "least_change_taken_as_resolved": "17%"}}}, "known_limit": "In the comparison with measurements, five of nine films with much La or Zr had a calculated κ of 1.6 to 1.8 times the measured one, though two of LaLuO₃ had a third too little. So a rise in κ that comes from adding either may not be real.", "atoms_in_the_cell": {"N": 22, "O": 38, "Si": 2, "Y": 10, "Zr": 26}, "density_g_per_cm3": 5.345, "youngs_modulus_gpa": 125.604, "mean_coordination": 5.947, "mean_bond_length_angstrom": 2.192, "formation_energy_ev_per_atom": -2.889, "bulk_modulus_gpa": 103.599, "shear_modulus_gpa": 48.386, "failures": [], "structure_from_the_learned_potential": {"cubic_cell_side_angstrom": 10.972, "positions_angstrom": {"N": [[9.241, 3.919, 3.897], [3.242, 4.007, 6.749], [3.194, 1.811, 8.6], [0.65, 4.078, 5.035], [1.857, 9.832, 4.663], [0.721, 9.255, 10.674], [9.912, 7.201, 2.676], [0.92, 6.987, 5.021], [7.051, 4.332, 10.273], [8.003, 2.195, 5.266], [6.076, 3.757, 7.374], [8.841, 6.262, 5.286], [0.786, 1.258, 10.601], [10.864, 10.942, 8.176], [2.421, 1.397, 6.018], [5.175, 10.544, 1.426], [10.221, 9.236, 5.572], [7.141, 8.964, 5.095], [1.083, 10.517, 2.262], [4.198, 5.292, 9.315], [6.251, 3.255, 3.195], [6.624, 9.34, 10.307]], "O": [[6.501, 1.652, 9.325], [1.358, 7.807, 1.973], [9.141, 7.713, 8.257], [0.136, 5.903, 7.552], [5.854, 7.151, 8.127], [7.262, 1.315, 1.081], [4.469, 9.398, 5.85], [3.989, 7.9, 3.506], [5.846, 6.413, 0.813], [7.001, 0.379, 3.324], [0.926, 4.87, 2.297], [5.476, 5.328, 5.161], [4.681, 2.24, 0.223], [3.559, 7.752, 10.675], [7.802, 10.775, 7.363], [10.701, 1.052, 5.031], [3.368, 5.166, 1.409], [9.896, 3.528, 10.09], [3.312, 4.396, 3.767], [4.838, 10.215, 8.451], [9.12, 2.712, 7.627], [8.621, 3.685, 1.37], [0.826, 2.986, 7.575], [4.08, 1.176, 3.644], [2.2, 2.685, 1.983], [9.097, 0.884, 10.036], [1.801, 3.892, 10.535], [5.425, 1.143, 6.25], [3.215, 6.735, 6.612], [3.196, 10.87, 10.606], [9.212, 9.408, 0.431], [0.592, 6.292, 10.388], [7.19, 5.923, 3.107], [9.973, 1.589, 2.001], [6.732, 8.483, 2.423], [8.947, 6.525, 0.052], [9.2, 9.769, 3.057], [2.204, 9.696, 7.461]], "Si": [[2.437, 4.254, 2.43], [2.423, 2.598, 7.255]], "Y": [[5.42, 9.763, 3.83], [8.507, 10.731, 5.043], [10.963, 3.289, 1.021], [9.758, 5.599, 9.217], [4.917, 5.949, 2.977], [2.786, 9.292, 1.266], [1.825, 1.097, 3.731], [6.326, 9.063, 7.146], [4.6, 2.963, 5.101], [8.965, 9.805, 9.119]], "Zr": [[8.155, 7.771, 3.744], [10.599, 5.545, 3.862], [4.77, 5.534, 7.177], [2.686, 2.079, 10.575], [2.829, 8.146, 5.174], [5.331, 1.599, 2.121], [0.675, 10.569, 6.26], [10.067, 7.4, 6.458], [7.378, 10.01, 1.379], [7.167, 1.919, 7.156], [10.598, 1.866, 8.891], [8.147, 2.302, 3.024], [2.65, 5.757, 10.536], [10.109, 2.864, 5.687], [1.598, 5.313, 6.292], [8.047, 2.535, 10.637], [5.3, 0.045, 10.244], [5.422, 3.553, 9.378], [1.583, 10.374, 9.339], [7.623, 5.437, 1.013], [7.489, 4.657, 4.807], [3.81, 0.095, 6.901], [10.64, 10.93, 0.928], [5.466, 7.486, 10.127], [0.21, 8.905, 3.529], [10.705, 7.65, 0.711]]}}, "structure_relaxed_by_dft": {"cubic_cell_side_angstrom": 10.956, "positions_angstrom": {"N": [[9.173, 3.925, 4.045], [3.23, 4.01, 6.824], [3.085, 1.683, 8.586], [0.674, 4.095, 4.996], [1.885, 9.802, 4.654], [0.712, 9.284, 10.638], [9.546, 6.754, 2.312], [0.858, 6.967, 5.024], [7.204, 4.363, 10.138], [8.105, 2.03, 5.303], [6.243, 3.88, 7.245], [8.775, 6.289, 5.284], [0.792, 1.3, 10.608], [10.867, 0.043, 8.158], [2.484, 1.413, 5.984], [5.163, 10.542, 1.46], [10.247, 9.24, 5.576], [7.122, 8.948, 5.091], [1.067, 10.512, 2.288], [4.315, 5.298, 9.322], [6.235, 3.211, 3.321], [6.621, 9.332, 10.332]], "O": [[6.516, 1.684, 9.307], [1.157, 7.813, 2.035], [8.731, 7.919, 8.003], [10.789, 5.788, 7.553], [5.836, 7.119, 8.126], [7.22, 1.303, 1.105], [4.478, 9.321, 5.859], [3.918, 7.903, 3.459], [6.055, 6.351, 0.825], [7.062, 0.333, 3.325], [0.964, 4.846, 2.3], [5.399, 5.456, 5.164], [4.728, 2.274, 0.218], [3.68, 7.703, 10.813], [7.831, 10.792, 7.35], [10.762, 1.06, 5.004], [3.412, 5.142, 1.424], [9.879, 3.563, 10.086], [3.339, 4.365, 3.781], [4.878, 10.203, 8.441], [9.122, 2.927, 7.636], [8.608, 3.752, 1.433], [0.821, 3.016, 7.494], [4.112, 1.101, 3.678], [2.251, 2.661, 1.983], [9.083, 0.965, 9.962], [1.847, 3.876, 10.522], [5.439, 1.194, 6.293], [3.077, 6.721, 6.7], [3.206, 10.845, 10.644], [9.179, 9.462, 0.413], [0.85, 6.406, 10.38], [7.117, 5.904, 3.211], [9.902, 1.614, 1.93], [6.677, 8.446, 2.436], [8.997, 6.511, 10.617], [9.217, 9.551, 3.055], [2.214, 9.699, 7.463]], "Si": [[2.478, 4.236, 2.438], [2.422, 2.565, 7.252]], "Y": [[5.386, 9.763, 3.829], [8.522, 10.681, 5.037], [0.03, 3.317, 0.984], [8.994, 5.231, 8.854], [4.937, 5.963, 2.936], [2.775, 9.236, 1.286], [1.85, 1.099, 3.731], [6.451, 8.986, 7.187], [4.535, 2.942, 5.121], [8.977, 9.847, 9.105]], "Zr": [[8.102, 7.733, 3.754], [10.588, 5.507, 3.835], [4.709, 5.59, 7.15], [2.733, 2.094, 10.575], [2.827, 8.095, 5.192], [5.314, 1.6, 2.133], [0.688, 10.568, 6.263], [9.972, 7.405, 6.482], [7.362, 9.982, 1.414], [7.221, 1.892, 7.134], [10.617, 1.939, 8.894], [8.119, 2.32, 3.093], [2.723, 5.751, 10.532], [10.116, 2.858, 5.7], [1.476, 5.268, 6.409], [8.058, 2.552, 10.713], [5.32, 0.053, 10.232], [5.558, 3.63, 9.302], [1.624, 10.412, 9.321], [7.953, 5.659, 1.19], [7.392, 4.688, 4.948], [3.852, 0.058, 6.88], [10.647, 10.935, 0.91], [5.556, 7.421, 10.162], [0.273, 8.933, 3.539], [10.66, 7.561, 0.533]]}}, "run_times": ["melt and quench on the learned potential PET-MAD-S 1.6 (with VASP's single points, to correct its pressure), 6 runs (98 to 101 atoms): 3,430 to 10,689 s each on 4 vCPUs (AMD EPYC, Intel Xeon).", "r²SCAN+rVV10 relaxation in VASP, 6 runs (98 to 101 atoms): 411 to 805 s each on 16 vCPUs (AMD EPYC, Intel Xeon).", "r²SCAN response to a field in VASP, 4 runs (98 to 101 atoms): 1,677 to 2,400 s each on 16 vCPUs (AMD EPYC, Intel Xeon).", "r²SCAN+rVV10 force constants in VASP, 4 runs (98 to 101 atoms): 507 to 832 s each on 16 vCPUs (AMD EPYC, Intel Xeon).", "r²SCAN+rVV10 elastic constants in VASP, 6 runs (98 to 101 atoms): 673 to 1,143 s each on 16 vCPUs (AMD EPYC, Intel Xeon).", "HSE06 levels in VASP, 4 runs (98 to 101 atoms): 284 to 356 s each on 16 vCPUs (AMD EPYC).", "r²SCAN optical spectrum in VASP, 4 runs (98 to 101 atoms): 607 to 1,827 s each on 16 vCPUs (AMD EPYC, Intel Xeon)."]}